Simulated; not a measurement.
{"formula": "V3MoRu2", "space_group": "Cmmm", "property": "optical response and colour of a metal", "method": {"name": "r²SCAN", "program": "dft", "known_error": "In our tests on 21 metals, its reflectance near 633 nm missed the measured one by 4 percentage points in the median, but by 19 to 28 in copper, TiN and AuAl₂, and in an earlier test by 38 in VN."}, "notes": ["The spectrum is that of independent particles, without local fields or spin–orbit coupling. The free electrons' damping isn't calculated, but taken as 0.1 eV. The transitions between bands are smeared by 0.1 eV, and their lifetimes, which would smooth peaks and dips, are left out.", "A reflectance is a flat surface's at normal incidence, and the colour is that of its mirror reflection in daylight. They and ε are means over polarisations. The film is free-standing and has that mean ε, and the sunlight is AM1.5G. The sphere is far smaller than the wavelength, and a value for a range is a mean over photon energy. The dip is the lowest clear local minimum from 390 to 750 nm, and its place is only rough.", "The lowest plasmon is taken as the first energy at which ε₁ rises through zero with an ε₂ under 2, or under 5 if that zero is sharp. The strongest peak of energy loss can lie far higher. Over 8 eV ε₁ often grazes zero, so the plasmon can be many eV wide, and another zero could have counted. Its energy hasn't been tested against measurement."], "values": {"unscreened_plasma_energy_of_free_electrons_eV": 3.91, "least_unscreened_plasma_energy_over_polarisations_eV": 3.74, "polarisation_of_plasmon_and_onset": "none, as they are those of the mean ε", "lowest_plasmon_eV": 11.1, "interband_onset_eV": null, "reflectance_percent": {"450 nm": 63, "550 nm": 62, "633 nm": 61, "650 nm": 61}, "permittivity_at_633_nm": {"ε1": 4.9, "ε2": 36}, "dip_in_reflectance": {"wavelength_nm": 650, "reflectance_percent": 61}, "interband_ε2": {"0.5 eV": 78, "0.75 eV": 47, "1 eV": 72, "1.25 eV": 72, "1.5 eV": 42, "2 eV": 36, "3 eV": 32, "5 eV": 13}, "colour_CIELAB": {"L*": 83, "a*": 0, "b*": -1, "C*": 1}, "sunlight_absorbed_by_an_opaque_piece_percent": 34, "daylight_through_a_10_nm_film_percent": 11, "width_of_hyperbolic_range_eV": 0.0, "absorption_of_a_small_sphere_in_water_um2_per_um3": {"400 to 700 nm": 7.4, "700 to 1350 nm": 2.8}, "mean_interband_ε2_from_800_to_2500_nm": 61}, "structure": {"cell": {"a": 4.252, "b": 12.767, "c": 6.022}, "sites": [["V", "4k", 0, 0, 0.247], ["V", "8n", 0, 0.3322, 0.2467], ["Mo", "4i", 0, 0.1651, 0], ["Ru", "2b", 0.5, 0, 0], ["Ru", "2c", 0.5, 0, 0.5], ["Ru", "4j", 0, 0.1659, 0.5]], "relaxed_in": "r²SCAN", "starting_structure": "a calculated one from the Alexandria database"}, "ground_state": {"method": "r²SCAN", "program": "dft", "energy_above_hull_meV_per_atom": 6, "magnetic_order": "none"}, "notes_on_the_results": {"notes": ["The free electrons' plasma energy is 3.91 eV (4.1 along a, 3.9 along b and 3.7 along c). The mean ε₁ first rises through zero at 0.71 eV, but with an ε₂ of 53 that is too damped to count as a plasmon. The lowest zero that is sharp, or has little loss, is the plasmon at 11.10 eV.", "Up to 8 eV, the mean ε₂ of the transitions between bands has local peaks of 87 at 1.1 eV and 3.9 at 7.6 eV. It is already over 1 at 0.3 eV, the lowest energy that is looked at, so no onset is given. A clear window, in which it stays under 1 just above the plasmon, is looked for only where the plasmon lies under 5 eV.", "The absorption of a small sphere of it in water has no strong, clear peak between 0.5 and 5 eV, but rises to 29 μm² per μm³ by 5 eV. The sphere's plasmon needs ε₁ near −3.5 and a small ε₂.", "From 2.37 eV to 2.74 eV, ε₁ is negative for one polarisation and positive for another, and that is the widest of several such stretches. But to count as hyperbolic it has to be larger in size than ε₂ in both, and no such range is 0.05 eV wide. Within that stretch it comes nearest at 2.58 eV, where ε is 2.1 + 35i along a, 1.2 + 35i along b and −2.0 + 34i along c."]}, "run_times": {"this_property": ["r²SCAN single point with independent-particle optics (12 atoms, 420 k-points, 199 bands, k·p interpolation between the k-points): 3.9 min on 4 vCPUs (AMD EPYC)."]}}